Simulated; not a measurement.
{"material": "amorphous Si₈₉B₁₁ oxynitride with 62% N", "family": "silicate glasses and oxynitrides", "design": {"base": "Si", "second": "B", "second_percent": 11, "third": null, "third_percent": 0, "fourth": null, "fourth_percent": 0, "nitrogen": 62}, "nominal_atomic_percent": {"B": 4.43, "N": 37.05, "O": 22.71, "Si": 35.82}, "method": "One cell of this glass, which learned potentials quenched from the melt and DFT then relaxed. One cell's values scatter about the glass's. Springs kept the hot anions from pairing. So fast a quench leaves more disorder than a real glass has, and the composition may really crystallise or unmix. VASP then calculated the cells in r²SCAN+rVV10 at one k-point, without spin. A learned potential proposes how the ions follow a strain or a field, and directions in which it slides are pinned. That can leave one cell's modulus a fifth too high. The moduli are Voigt's averages, an upper bound. Neighbours are counted within 1.32 times the cation's usual distance to its three nearest anions, and their means are over the cations. The mean bond length averages each kind of bond's median. The formation energy is from the elements' crystals and molecules, with no correction. The electrons' responses are plain r²SCAN's. The spectrum is of independent electrons on a finer mesh, with the empty bands raised by HSE06's shift. Tauc's line is fitted where α is 30,000 to 200,000 per cm, and no gap is given where it ends well below the cells' lowest transitions. The index is at 633 nm, from ε∞ in a finite field, with that spectrum's dispersion.", "check_against_measurements": {"summary": "Against measurements on dense films and bulk glasses of oxides and oxynitrides, this method's mean error, and its root-mean-square error in a change, were: density 1% low and 5% (45 cases); Young's modulus 18% low and 21% (29 cases); index 1% high and 3% (34 cases); dielectric constant κ 3% low and 37% (76 cases); Tauc gap 13% low and 23% (31 cases, and 1 with no value). Over amorphous materials of all sorts, they were 1% high and 2% for 50 bond lengths, and 1% high and 13% for 53 coordination numbers. No formation energy or thermal conductivity was compared.", "properties": {"density": {"bar": "met", "least_change_taken_as_resolved": "12%"}, "Young's modulus": {"bar": "missed, with an error in a change of 21% (23% among films), against a bar of 11% and 64% for predicting no change", "least_change_taken_as_resolved": "26%"}, "refractive index": {"bar": "missed, with an error in a change of 4.1% among films, against a bar of 3.5% and 19% for predicting no change", "least_change_taken_as_resolved": "7%"}, "dielectric constant κ": {"bar": "missed, with an error in a change of 37% (45% among films), against a bar of 15% and 90% for predicting no change", "least_change_taken_as_resolved": "57%"}, "Tauc gap": {"bar": "missed, with an error in a change of 23%, against a bar of 9% and 39% for predicting no change", "least_change_taken_as_resolved": "26%"}, "mean bond length": {"bar": "missed, with an error in a change of 2.7% among films, against a bar of 2% and 22% for predicting no change", "least_change_taken_as_resolved": "4%"}, "mean coordination number": {"bar": "missed, with an error in a change of 13% (15% among films), against a bar of 10% and 69% for predicting no change", "least_change_taken_as_resolved": "17%"}}}, "atoms_in_the_cell": {"B": 4, "N": 36, "O": 22, "Si": 35}, "density_g_per_cm3": 2.75, "youngs_modulus_gpa": 176.334, "mean_coordination": 3.974, "mean_bond_length_angstrom": 1.69, "formation_energy_ev_per_atom": -1.613, "static_dielectric_constant": 6.52, "refractive_index": 1.829, "tauc_gap_ev": 4.885, "bulk_modulus_gpa": 114.844, "shear_modulus_gpa": 70.868, "electronic_dielectric_constant": 3.269, "hse06_gap_between_levels_at_gamma_ev": 4.068, "failures": [], "structure_from_the_learned_potential": {"cubic_cell_side_angstrom": 10.454, "positions_angstrom": {"B": [[2.678, 10.22, 9.517], [3.594, 8.115, 8.733], [2.14, 2.323, 4.77], [2.918, 3.662, 9.52]], "N": [[6.482, 9.05, 4.158], [9.209, 0.643, 0.239], [1.558, 0.63, 9.55], [2.513, 3.117, 8.205], [9.217, 4.885, 8.499], [4.035, 0.38, 9.34], [10.305, 2.068, 8.603], [6.707, 0.846, 9.879], [0.218, 1.83, 1.844], [4.594, 2.092, 1.194], [3.049, 2.533, 3.601], [10.061, 4.129, 1.047], [8.619, 9.911, 2.303], [10.221, 9.211, 8.869], [6.171, 6.143, 5.207], [0.356, 6.699, 9.731], [3.83, 0.008, 3.308], [5.592, 3.291, 6.016], [1.001, 6.764, 4.615], [2.035, 3.606, 5.441], [2.503, 8.777, 9.424], [5.948, 10.208, 1.493], [3.913, 5.154, 7.006], [1.629, 4.585, 2.733], [7.859, 3.47, 4.642], [6.737, 5.215, 2.825], [8.364, 6.169, 0.551], [5.886, 0.789, 7.16], [7.805, 7.35, 8.5], [3.802, 0.603, 6.088], [5.796, 1.444, 3.894], [7.844, 2.514, 7.629], [4.191, 4.241, 9.663], [1.978, 3.252, 0.071], [0.688, 9.203, 1.059], [4.083, 5.06, 4.243]], "O": [[9.212, 8.634, 4.819], [6.259, 5.345, 8.449], [8.357, 2.949, 10.152], [4.011, 7.8, 5.089], [6.072, 6.702, 0.462], [8.891, 6.111, 4.434], [7.779, 4.953, 6.51], [7.948, 2.28, 2.173], [9.894, 6.976, 6.869], [1.318, 5.36, 7.462], [4.325, 8.805, 7.753], [8.12, 10.201, 7.89], [2.564, 7.202, 2.869], [4.271, 4.791, 1.751], [6.424, 4.076, 0.521], [7.804, 8.908, 10.271], [0.082, 6.608, 1.902], [5.116, 7.215, 2.907], [8.212, 0.749, 4.523], [1.569, 1.124, 4.908], [1.959, 9.163, 4.901], [3.988, 6.848, 9.032]], "Si": [[4.863, 3.731, 0.668], [10.001, 5.785, 0.596], [5.544, 10.124, 3.166], [1.214, 6.244, 2.944], [5.027, 5.6, 2.921], [4.231, 1.661, 2.833], [8.598, 8.87, 8.645], [2.824, 0.051, 4.783], [9.884, 7.16, 5.214], [5.523, 7.598, 4.451], [2.403, 4.262, 6.975], [9.192, 2.539, 1.059], [7.398, 7.304, 10.207], [8.213, 9.621, 3.958], [10.198, 0.001, 1.572], [5.225, 1.597, 5.777], [7.32, 3.386, 6.282], [4.455, 10.438, 7.653], [4.954, 4.927, 5.692], [2.72, 4.156, 3.93], [0.038, 6.025, 8.142], [10.302, 0.433, 9.332], [6.997, 5.426, 1.175], [1.434, 2.268, 9.178], [7.535, 5.237, 4.367], [5.188, 0.743, 0.168], [4.635, 5.448, 8.547], [7.145, 1.038, 8.237], [1.054, 3.373, 1.554], [7.767, 5.716, 7.959], [0.875, 8.398, 10.06], [9.018, 3.176, 8.716], [2.484, 7.716, 4.431], [7.632, 10.369, 0.795], [7.555, 2.046, 3.73]]}}, "structure_relaxed_by_dft": {"cubic_cell_side_angstrom": 10.437, "positions_angstrom": {"B": [[2.679, 10.198, 9.5], [3.59, 8.095, 8.723], [2.111, 2.327, 4.765], [2.909, 3.666, 9.515]], "N": [[6.47, 9.049, 4.171], [9.193, 0.647, 0.261], [1.569, 0.629, 9.54], [2.489, 3.131, 8.195], [9.221, 4.876, 8.465], [4.042, 0.366, 9.312], [10.288, 2.048, 8.591], [6.699, 0.83, 9.854], [0.218, 1.816, 1.856], [4.582, 2.087, 1.188], [3.034, 2.532, 3.595], [10.037, 4.114, 1.046], [8.606, 9.88, 2.313], [10.217, 9.187, 8.884], [6.161, 6.135, 5.191], [0.364, 6.68, 9.73], [3.813, 0.005, 3.291], [5.592, 3.274, 6.006], [0.997, 6.752, 4.613], [2.027, 3.61, 5.434], [2.5, 8.757, 9.41], [5.941, 10.197, 1.487], [3.916, 5.141, 6.999], [1.614, 4.582, 2.731], [7.846, 3.469, 4.619], [6.727, 5.224, 2.819], [8.342, 6.15, 0.519], [5.884, 0.768, 7.13], [7.783, 7.346, 8.472], [3.801, 0.591, 6.05], [5.782, 1.445, 3.89], [7.829, 2.513, 7.606], [4.187, 4.231, 9.646], [1.971, 3.238, 0.078], [0.705, 9.198, 1.077], [4.081, 5.05, 4.239]], "O": [[9.196, 8.63, 4.846], [6.262, 5.326, 8.433], [8.347, 2.939, 10.119], [3.994, 7.794, 5.088], [6.045, 6.698, 0.464], [8.889, 6.107, 4.424], [7.776, 4.957, 6.484], [7.923, 2.264, 2.158], [9.872, 6.974, 6.872], [1.342, 5.399, 7.445], [4.299, 8.784, 7.72], [8.142, 10.202, 7.888], [2.555, 7.193, 2.858], [4.266, 4.783, 1.755], [6.412, 4.059, 0.518], [7.79, 8.889, 10.255], [0.052, 6.6, 1.917], [5.107, 7.226, 2.911], [8.195, 0.752, 4.523], [1.538, 1.124, 4.883], [1.939, 9.148, 4.889], [4.004, 6.839, 9.027]], "Si": [[4.85, 3.723, 0.667], [9.979, 5.77, 0.603], [5.527, 10.099, 3.156], [1.201, 6.234, 2.939], [5.017, 5.607, 2.922], [4.21, 1.664, 2.823], [8.601, 8.852, 8.624], [2.798, 0.055, 4.756], [9.871, 7.151, 5.216], [5.515, 7.595, 4.461], [2.401, 4.272, 6.962], [9.175, 2.506, 1.043], [7.367, 7.29, 10.179], [8.201, 9.605, 3.965], [10.189, 0.003, 1.596], [5.22, 1.586, 5.75], [7.318, 3.386, 6.261], [4.447, 10.414, 7.619], [4.955, 4.913, 5.687], [2.717, 4.158, 3.92], [0.052, 6.023, 8.138], [10.29, 0.425, 9.334], [6.985, 5.411, 1.167], [1.433, 2.26, 9.159], [7.528, 5.236, 4.358], [5.185, 0.741, 0.162], [4.636, 5.435, 8.537], [7.134, 1.038, 8.214], [1.043, 3.357, 1.56], [7.766, 5.704, 7.941], [0.888, 8.381, 10.071], [9.007, 3.168, 8.687], [2.472, 7.703, 4.425], [7.621, 10.342, 0.8], [7.539, 2.045, 3.717]]}}, "run_times": ["melt and quench on the learned potential PET-MAD-S 1.6, 6 runs (97 to 102 atoms): 4,701 to 6,117 s each on 4 vCPUs (AMD EPYC).", "r²SCAN+rVV10 relaxation in VASP, 6 runs (97 to 102 atoms): 152 to 360 s each on 16 vCPUs (AMD EPYC, Intel Xeon).", "r²SCAN response to a field in VASP, 4 runs (97 to 99 atoms): 485 to 729 s each on 16 vCPUs (AMD EPYC, Intel Xeon).", "r²SCAN+rVV10 force constants in VASP, 4 runs (97 to 99 atoms): 386 to 609 s each on 16 vCPUs (AMD EPYC, Intel Xeon).", "r²SCAN+rVV10 elastic constants in VASP, 6 runs (97 to 102 atoms): 455 to 606 s each on 16 vCPUs (AMD EPYC, Intel Xeon).", "HSE06 levels in VASP, 4 runs (97 to 99 atoms): 71 to 121 s each on 16 vCPUs (AMD EPYC, Intel Xeon).", "r²SCAN optical spectrum in VASP, 4 runs (97 to 99 atoms): 333 to 438 s each on 16 vCPUs (AMD EPYC, Intel Xeon)."]}